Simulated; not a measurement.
{"formula": "RbNaNpF6", "space_group": "P-31c", "property": "relaxed structure and formation energy", "method": {"name": "r²SCAN", "program": "dft", "known_error": "On compounds of Pa to Cm in our tests, with or without rVV10, it missed over 50 measured formation enthalpies by 0.07 to 0.08 eV per atom and 147 volumes by 2.2% on average."}, "notes": ["A learned potential took the relaxation's first steps, and DFT finished it. No distortion of lower symmetry was looked for, except any that an order of spins or orbitals brings, so the crystal may be unstable against one.", "The values with spin–orbit coupling rest on a further run, with no atom moved and the spins started along c. All the others leave it out. With Pa to Cm we haven't tested the coupling's effect on the formation energy against measurement, and it can differ much between functionals and between programs.", "The hull is built from a list of measured and predicted phases of these elements, in the same method. Most of those were relaxed by a learned potential and then loosely by DFT, which in a few left the potential's cell as it was.", "In our tests the cohesive energies of Th to Cm missed by up to 1 eV per atom.", "The formation energy is relative to bcc Rb, bcc Na, α-Np and F₂ molecules.", "Our list of phases has no other structure of this formula, so none was compared.", "A partly filled 5f shell has several states in r²SCAN, and a calculation can end in one that is up to 0.1 eV per atom above the lowest, with another gap and another ranking of the magnetic orders.", "The moments on neptunium are the spins alone, without the orbital moment, which opposes the spin and is usually as large or larger. The real moments on neptunium, and their order, may be quite different, or they may vanish.", "Neptunium has no stable isotope, so this crystal is radioactive.", "Its gap is called direct or indirect in the zone of the magnetic cell, which is twice as large as the crystal's primitive cell and folds its bands. r²SCAN puts the filled 5f levels of neptunium too high and the empty ones too low, so the real gap may be much wider than r²SCAN's, as it was by 1.5 to 2 eV in our tests of three dioxides.", "r²SCAN can choose the wrong magnetic order, or give one to a crystal that really has none."], "structure": {"cell": {"a": 6.031, "c": 11.649}, "sites": [["Rb", "2b", 0, 0, 0], ["Na", "2c", "1/3", "2/3", 0.25], ["Np", "2d", "2/3", "1/3", 0.25], ["F", "12i", 0.0169, 0.3798, 0.6491]], "relaxed_in": "r²SCAN", "before_relaxation": {"source": "a calculated one from the Alexandria database", "space_group": "P-31c", "cell": {"a": 6.125, "c": 11.7}, "sites": [["Rb", "2b", 0, 0, 0], ["Na", "2c", "1/3", "2/3", 0.25], ["Np", "2d", "2/3", "1/3", 0.25], ["F", "12i", 0.0231, 0.3823, 0.649]]}}, "values": {"formation_energy_eV_per_atom": -3.561, "energy_above_hull_meV_per_atom": 56, "cohesive_energy_eV_per_atom": 4.83, "band_gap_eV": 2.05, "gap_is_direct": true, "least_direct_gap_eV": 2.05, "density_g_per_cm3": 4.16, "volume_Å3_per_atom": 20.38, "magnetic_order": "antiferromagnetic", "kind_of_order_is_decided_in_this_method": true, "net_moment_μB_per_formula_unit": 0.0, "formation_energy_with_spin_orbit_eV_per_atom": -3.561, "band_gap_with_spin_orbit_eV": 1.95, "dimensions_of_bonding": 3, "is_polar": false, "nearest_neighbours_Å": {"Np–F": 2.17, "Na–F": 2.31, "Rb–F": 2.83}, "neighbours": {"Rb": "6 F at 2.83 Å [RbF₆ octahedron, angles 86 to 94°]", "Na": "6 F at 2.31 Å [NaF₆ octahedron, angles 75 to 96°]", "Np": "6 F at 2.17 Å [NpF₆ octahedron, angles 81 to 93°]", "F": "1 Np at 2.17 Å, 1 Na at 2.31 Å and 1 Rb at 2.83 Å"}, "shortest_distances_of_other_pairs_Å": {"Na–Np": 3.48}, "lowest_mixture_of_other_formulas": [{"formula": "Na2NpF6", "space_group": "Immm", "share_of_atoms": 0.5, "formation_energy_eV_per_atom": -3.605, "structure_is_from": "our own calculations"}, {"formula": "Rb2NpF6", "space_group": "Cmcm", "share_of_atoms": 0.5, "formation_energy_eV_per_atom": -3.629, "structure_is_by_analogy": true}], "energy_above_that_mixture_meV_per_atom": 56}, "notes_on_the_results": {"notes": ["Through its 6 F, Na shares edges with 3 Np. Through its 6 F, Np shares edges with 3 Na. That count leaves out Rb."]}, "run_times": {"relaxation_and_ground_state": ["The learned potential PET-OMat, first guess at the structure, which DFT may not use (18 atoms): 10 s on 4 vCPUs (AMD EPYC).", "r²SCAN single point, 5 runs (18 atoms): from 16 s (75 k-points, light settings) to 1.7 min (75 k-points, spin-polarised, light settings) on 4 vCPUs (Intel Xeon), summing to 5.0 min.", "r²SCAN single point, 12 runs (spin-polarised): from 26 s (18 atoms, 108 k-points, light settings) to 4.5 min (36 atoms, 48 k-points) on 16 vCPUs (Intel Xeon), summing to 16 min.", "r²SCAN relaxation, 3 runs (spin-polarised): from 2.0 min (18 atoms, 144 k-points, 8 steps) to 4.1 min (36 atoms, 15 k-points, 6 steps) on 16 vCPUs (Intel Xeon), summing to 9.7 min.", "r²SCAN single point with band energies, 3 runs (36 atoms, spin-polarised): from 4.8 min (12 k-points, bands at 13 k-points) to 7.2 min (48 k-points, bands at 66 k-points) on 16 vCPUs (Intel Xeon), summing to 19 min.", "r²SCAN+SOC single point with band energies (36 atoms, 12 k-points, bands at 13 k-points): 6.3 min on 16 vCPUs (AMD EPYC).", "Together these used 14 vCPU-hours."]}}